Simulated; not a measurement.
{"material": "I4₁/amd Sn(100) on Pnnm CuSe₂(010)", "family": "joints between two conductors", "design": {"substrate": "CuSe2", "film": "Sn", "fit": 1}, "method": "One abrupt interface between two stoichiometric slabs in vacuum, at 0 K, with the film strained to the substrate. Indices are on the axes of each space group's standard setting. Each crystal was relaxed beforehand in r²SCAN+rVV10 in VASP. The learned potential PET-MAD ranked its faces and endings, and with D3 chose the arrangement, and but for magnetic metals and some other magnets set the film's thinning and inner displacements and each slab's far face, which DFT holds as they are. r²SCAN+rVV10 in our DFT code (PAW, 480 eV, dipole correction) relaxed up to 6 Å on each side of the interface, and the same atoms of each slab alone, for up to three pairs of endings. The values are those of the pair with the highest work of separation less the cost of its two cuts, which is the potential's less what the bare slabs gain in DFT.", "check_against_measurements": {"summary": "The works were compared with published values for 30 pairs. The 6 pairs of solid elements, whose values rest on estimated surface energies, were 0.27 J/m² off (root mean square), but the 24 of a metal on a carbide, nitride or boride, mostly measured as liquid drops and then raised by 28% (the median by which the solid metals' calculated surface energies exceed their liquids' measured surface tensions), were 1.3 J/m² too high on average, and their differences hardly beat predicting none (1.15 against 1.26 J/m²). The work functions of 41 faces, nearly all of elements, were 0.31 eV off, and 0.11 eV too low on average. Works between other compounds, and the distance, are unchecked. About a fifth of the library was added after this comparison: most of its magnets, ordered alloys and semimetals, every crystal of over 24 atoms, and those with Pr, Nd or a noble gas.", "properties": {"work of separation": {"bar": "missed, with an error in a change of 1.18 J/m², against a bar of 0.45 and 1.44 for predicting no change", "least_change_taken_as_resolved": "1.45 J/m²"}, "contact potential": {"bar": "missed, with an error in a change of 0.41 eV, against a bar of 0.30 and 0.82 for predicting no change", "least_change_taken_as_resolved": "0.45 eV"}}}, "warnings": ["Nothing tests how far the two crystals would react in time, or whether this interface could be grown. Other faces, endings or oxygen contents can give very different values."], "caution": "Some of these results are doubtful; see the notes after them.", "substrate": {"formula": "CuSe2", "space_group": "Pnnm", "lattice_lengths_A": [5.006, 6.195, 3.737], "face": "(010)", "cells_in_the_ending": 1, "outer_planes_before_relaxing": "Se, Cu at 0.7 Å, Se at 1.4 Å", "on_the_relaxed_bare_face": "each element's outermost atom lies at a depth of 0.0 Å for Se and 0.9 Å for Cu", "bare_work_function_eV": 5.19}, "film": {"formula": "Sn", "space_group": "I4_1/amd", "lattice_lengths_A": [5.836, 5.836, 3.185], "face": "(100)", "cells_in_the_ending": 1, "outer_planes_before_relaxing": "Sn₂, Sn₂ at 2.9 Å", "note": "The lattice lengths are the unstrained crystal's, and the bare levels the strained film's.", "bare_work_function_eV": 4.04}, "fit": "4 cells of Sn(100) on 4 of CuSe₂(010), with [001] along [101], in 74.8 Å² and 80 atoms; the film is strained by +3.3% and −2.6% in the plane and −0.3% along its normal", "values": {"work_of_separation_J_per_m2": 0.71, "shortest_distance_across_A": 2.76, "contact_potential_eV": -1.15}, "standard_errors": {}, "definitions": {"work_of_separation_J_per_m2": "The energy to part the interface into two relaxed slabs, with the film still strained.", "shortest_distance_across_A": "The shortest distance between an atom of the substrate and one of the film.", "contact_potential_eV": "The film's work function less the substrate's, on the bare faces that join."}, "search": ["the learned potential PET-MAD, with D3's dispersion, relaxed 32 placings, and has a work of separation of 0.62 J/m² for this one", "CuSe₂ ends, before relaxing and in one cell of its face, in Se, Cu at 0.7 Å, Se at 1.4 Å", "Sn ends, before relaxing and in one cell of its face, in Sn₂, Sn₂ at 2.9 Å"], "other_endings": [], "bonding": "shortest distance across 2.76 Å (Sn–Se, the film's atom first); contacts within 1.17 times their covalent radii and 0.7 Å of both atoms' shortest: Sn–Se 5.3 per nm² at 2.76–2.87 Å", "structure": {"cell_A": [[3.737, 5.006, 0.0], [-11.211, 5.006, 0.0], [0.0, 0.0, 35.84]], "symbols": "Se Cu Se Se Cu Se Se Cu Se Se Cu Se Se Cu Se Se Cu Se Se Cu Se Se Cu Se Se Cu Se Se Cu Se Se Cu Se Se Cu Se Se Cu Se Se Cu Se Se Cu Se Se Cu Se Sn Sn Sn Sn Sn Sn Sn Sn Sn Sn Sn Sn Sn Sn Sn Sn Sn Sn Sn Sn Sn Sn Sn Sn Sn Sn Sn Sn Sn Sn Sn Sn", "substrate_atoms": 48, "positions_from_the_learned_potential_A": [[-7.48, 8.92, 6.95], [-5.61, 7.56, 7.86], [-7.48, 5.89, 8.22], [-5.61, 8.47, 10.14], [-7.48, 5.03, 10.77], [-5.61, 6.57, 11.5], [-7.48, 9.07, 13.22], [-5.61, 7.54, 13.93], [-7.48, 5.97, 14.58], [-5.63, 8.41, 16.46], [-7.48, 4.93, 16.82], [-5.61, 6.33, 17.64], [-7.48, 3.91, 6.95], [-5.61, 2.55, 7.86], [-3.74, 5.89, 8.22], [-5.61, 3.47, 10.14], [-3.74, 5.03, 10.77], [-1.87, 6.57, 11.5], [-7.48, 4.07, 13.21], [-5.6, 2.53, 13.93], [-3.74, 5.97, 14.57], [-5.59, 3.38, 16.41], [-3.72, 4.95, 16.81], [-1.87, 6.39, 17.73], [-0.01, 3.91, 6.95], [1.86, 2.55, 7.86], [-0.01, 0.89, 8.22], [1.86, 3.47, 10.14], [-0.01, 0.02, 10.77], [-9.35, 6.57, 11.5], [0.01, 4.07, 13.21], [1.86, 2.53, 13.95], [-0.0, 0.96, 14.6], [1.85, 3.45, 16.48], [3.7, 5.01, 16.88], [-9.34, 6.35, 17.67], [-3.75, 3.91, 6.95], [-1.88, 2.55, 7.86], [-0.01, 5.89, 8.22], [-1.87, 3.47, 10.14], [-0.01, 5.03, 10.77], [-1.87, 1.56, 11.5], [-3.74, 4.07, 13.2], [-1.87, 2.53, 13.93], [0.01, 5.96, 14.59], [-1.86, 3.41, 16.38], [0.0, 5.01, 16.85], [-1.85, 1.47, 17.81], [0.0, 4.16, 28.89], [-4.27, 3.45, 28.88], [-5.07, 2.36, 26.13], [0.81, 5.25, 26.14], [0.03, 4.2, 23.27], [-4.25, 3.45, 23.26], [-1.45, 7.21, 20.38], [0.78, 5.22, 20.49], [-6.54, 5.41, 28.89], [-7.07, 9.71, 28.88], [-7.88, 8.62, 26.13], [-5.73, 6.5, 26.14], [-6.51, 5.44, 23.21], [-7.11, 9.64, 23.22], [-7.88, 8.66, 20.42], [-5.61, 6.7, 20.38], [-1.86, 1.66, 28.89], [-2.4, 5.96, 28.88], [-3.2, 4.86, 26.13], [-1.05, 2.75, 26.14], [-1.82, 1.7, 23.12], [-2.41, 5.94, 23.17], [-3.38, 4.66, 20.43], [-1.03, 2.79, 20.29], [-4.67, 7.92, 28.89], [-8.94, 7.21, 28.88], [-9.74, 6.11, 26.13], [-7.59, 4.0, 26.14], [-4.62, 7.98, 23.23], [-8.96, 7.18, 23.22], [-9.78, 6.12, 20.42], [-7.49, 4.14, 20.44]], "relaxed_positions_A": [[-7.48, 8.92, 6.95], [-5.61, 7.56, 7.86], [-7.48, 5.89, 8.22], [-5.61, 8.47, 10.14], [-7.48, 5.03, 10.77], [-5.61, 6.57, 11.5], [-7.47, 9.06, 13.24], [-5.61, 7.53, 13.92], [-7.48, 5.97, 14.58], [-5.62, 8.42, 16.49], [-7.46, 4.93, 16.82], [-5.6, 6.32, 17.66], [-7.48, 3.91, 6.95], [-5.61, 2.55, 7.86], [-3.74, 5.89, 8.22], [-5.61, 3.47, 10.14], [-3.74, 5.03, 10.77], [-1.87, 6.57, 11.5], [-7.48, 4.05, 13.22], [-5.6, 2.52, 13.92], [-3.74, 5.97, 14.58], [-5.58, 3.4, 16.42], [-3.71, 4.95, 16.81], [-1.86, 6.39, 17.72], [-0.01, 3.91, 6.95], [1.86, 2.55, 7.86], [-0.01, 0.89, 8.22], [1.86, 3.47, 10.14], [-0.01, 0.02, 10.77], [-9.35, 6.57, 11.5], [0.02, 4.05, 13.23], [1.87, 2.53, 13.93], [0.0, 0.96, 14.6], [1.87, 3.47, 16.53], [3.73, 5.01, 16.88], [-9.31, 6.35, 17.68], [-3.75, 3.91, 6.95], [-1.88, 2.55, 7.86], [-0.01, 5.89, 8.22], [-1.87, 3.47, 10.14], [-0.01, 5.03, 10.77], [-1.87, 1.56, 11.5], [-3.73, 4.05, 13.21], [-1.86, 2.53, 13.92], [0.02, 5.97, 14.6], [-1.83, 3.43, 16.38], [0.02, 5.03, 16.86], [-1.81, 1.49, 17.79], [-0.01, 4.18, 28.95], [-4.28, 3.48, 28.94], [-5.09, 2.38, 26.19], [0.8, 5.27, 26.2], [0.04, 4.24, 23.31], [-4.19, 3.58, 23.31], [-1.53, 7.19, 20.37], [0.69, 5.15, 20.51], [-6.55, 5.44, 28.95], [-7.08, 9.73, 28.94], [-7.89, 8.64, 26.19], [-5.74, 6.52, 26.2], [-6.56, 5.42, 23.28], [-7.18, 9.62, 23.25], [-7.85, 8.79, 20.41], [-5.66, 6.7, 20.39], [-1.88, 1.68, 28.95], [-2.41, 5.98, 28.94], [-3.22, 4.88, 26.19], [-1.07, 2.77, 26.2], [-1.82, 1.75, 23.24], [-2.34, 6.07, 23.29], [-3.44, 4.65, 20.52], [-1.16, 2.71, 20.3], [-4.68, 7.94, 28.95], [-8.95, 7.23, 28.94], [-9.76, 6.14, 26.19], [-7.61, 4.02, 26.2], [-4.69, 7.96, 23.31], [-9.02, 7.14, 23.32], [-9.73, 6.24, 20.42], [-7.54, 4.16, 20.51]], "largest_force_eV_per_A": 0.025}, "notes_on_the_results": {"warnings": ["In the joined cell, through much of the slab of Sn, some distances between neighbours have changed by about 0.3 Å beyond any strain, so it may no longer have the structure that is named."]}, "run_times": ["structure search with the learned potential PET-MAD and D3 (80 atoms): 111 s on 16 vCPUs (AMD EPYC).", "r²SCAN+rVV10 relaxation of a slab in our DFT code, 3 runs (32 to 80 atoms): 110 to 213 s each on 16 vCPUs (AMD EPYC, Intel Xeon).", "r²SCAN+rVV10 single point of a slab in our DFT code, 3 runs (32 to 80 atoms): 34 to 430 s each on 16 vCPUs (AMD EPYC, Intel Xeon)."]}